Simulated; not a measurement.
{"formula": "BiSbOS2", "space_group": "P4/nmm", "property": "effective masses", "method": {"name": "r²SCAN+rVV10 without spin–orbit coupling or phonons, as the bare bands' conductivity masses, averaged over each edge's carriers at 300 K", "program": "The DFT code and BoltzTraP2 26.3.1", "known_error": "In our tests against HSE06 with spin–orbit coupling, r²SCAN's mean masses were 8% off for the electrons of 12 semiconductors and 13% off for the holes of nine, which were mostly too light."}, "notes": ["A carrier's mass is the harmonic mean over directions.", "The distance to the next band is the least at one k-point, among the states within 0.1 eV of the edge.", "Spin–orbit coupling on its heavy atoms can change the masses markedly.", "Coordinates of k are in the reciprocal axes of the conventional cell.", "The remaining notes are on the crystal's structure and ground state.", "The ground state's two gaps alone don't show whether spin–orbit coupling has inverted the bands.", "Without spin–orbit coupling, the gap in r²SCAN+rVV10 of a compound of Pb, Bi or Po can be far wider than the real one, as it is in PbTe and Bi₂Te₃.", "With spin–orbit coupling a gap in r²SCAN+rVV10 is usually too narrow, unless the bands are inverted, so it needn't be nearer the real one than the gap without."], "caution": "Some of these results are doubtful; see the notes after them.", "values": {"electron_mass_mₑ": 0.17, "electron_masses_by_direction_mₑ": {"in the ab plane": 0.12, "along c": 9.7}, "electron_density_of_states_mass_mₑ": 1.3, "effective_density_of_conduction_states_at_300_K_per_cm3": 3.8e+19, "conduction_bottom_at": "near k = (0.48, 0, 0.25)", "distance_to_the_next_conduction_band_eV": 0.0, "hole_mass_mₑ": 0.065, "hole_masses_by_direction_mₑ": {"in the ab plane": 0.043, "along c": 4.7}, "hole_density_of_states_mass_mₑ": 0.53, "effective_density_of_valence_states_at_300_K_per_cm3": 9.7e+18, "valence_top_at": "near k = (0.48, 0, 0.25)", "distance_to_the_next_valence_band_eV": 0.0}, "structure": {"origin_choice": 2, "cell": {"a": 3.894, "c": 13.697}, "sites": [["Bi", "2c", 0.25, 0.25, 0.0927], ["Sb", "2c", 0.25, 0.25, 0.6332], ["O", "2a", 0.75, 0.25, 0], ["S", "2c", 0.25, 0.25, 0.3842], ["S", "2c", 0.25, 0.25, 0.8083]], "relaxed_in": "r²SCAN+rVV10", "starting_structure": "a calculated one from the Alexandria database"}, "ground_state": {"method": "r²SCAN+rVV10", "program": "dft", "energy_above_hull_meV_per_atom": 29, "magnetic_order": "none"}, "notes_on_the_results": {"notes": ["Spin–orbit coupling may invert these bands, which would make these masses false."]}, "run_times": {"this_property": ["r²SCAN+rVV10 single point with band energies, 2 runs (10 atoms, 128 k-points): 10 s (bands at 2 k-points) and 12 s (bands at 40 k-points) on 4 vCPUs (AMD EPYC).", "r²SCAN+rVV10 single point with band energies, 5 runs (10 atoms, 128 k-points): from 9 s (bands at 116 k-points) to 11 s (bands at 320 k-points) on 16 vCPUs (AMD EPYC), summing to 49 s.", "BoltzTraP2, band interpolation and Boltzmann transport (10 atoms, 6 bands, 607 irreducible k-points): 18 s on 4 vCPUs (AMD EPYC).", "Together these used 16 vCPU-minutes."]}}